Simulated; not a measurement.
{"formula": "MgHgSe2", "space_group": "Pmn2_1", "property": "Seebeck coefficient against doping and temperature", "of": {"carriers": "electrons"}, "method": {"name": "Boltzmann equation at a constant relaxation time, on HSE06's bands with spin–orbit coupling, as our own script fitted them to its levels and r²SCAN's", "program": "The DFT code and BoltzTraP2 26.3.1", "known_error": "In our tests on 16 doped crystals with gaps under 1 eV in r²SCAN, it missed 66 measured coefficients by 20 μV/K in the median, and nine in ten by under 70. Our checks add no k-points between the lines that a note describes, so a value can occasionally be off by several times what they show, above all where many bands cross near an edge, as in a supercell."}, "notes": ["Each mass is that of one parabolic band with as many electrons and the same conductivity or Seebeck coefficient.", "The values without an axis are for grains of all orientations side by side.", "While one sign of carrier conducts, the coefficient depends on how the relaxation time changes with energy, and not on its length. The second set of values has scattering in proportion to the density of states, which in doped crystals missed measurements by more, nearly always falling short, and sometimes had the wrong sign.", "The highest power factor is sought among the dopings of 10¹⁷ to 10²¹ per cm³ that give the coefficient the carriers' own sign, and leave the Fermi level within 0.5 eV of the gap.", "Doping only moves the Fermi level in the static crystal's bands, which is crude at 10²¹ per cm³. Phonon drag and polarons are left out, and whether the crystal can be so doped or so heated isn't calculated.", "The remaining notes are on the crystal's structure and ground state.", "Without spin–orbit coupling, a narrow gap in r²SCAN+rVV10 of a compound of Sb, Te, Hg or Tl can be too wide as well as too narrow."], "caution": "Some of these results are doubtful; see the notes after them.", "structure": {"cell": {"a": 4.28, "b": 8.49, "c": 6.04}, "sites": [["Mg", "2a", 0, 0.1226, 0], ["Hg", "2a", 0, 0.6329, 0.0058], ["Se", "2a", 0, 0.3696, 0.2439], ["Se", "2a", 0, 0.8865, 0.266]], "relaxed_in": "r²SCAN+rVV10", "starting_structure": "a calculated one from the Alexandria database"}, "values": {"net_doping_per_cm3": [1e+18, 1e+19, 1e+20, 1e+21], "seebeck_coefficient_microvolt_per_K": {"300 K": [-242, -88, -24, null], "600 K": [-334, -155, -48, null], "900 K": [-391, -204, -72, null]}, "seebeck_coefficient_with_scattering_by_density_of_states_microvolt_per_K": {"300 K": [-196, -51, -5, null], "600 K": [-278, -103, -11, null], "900 K": [-329, -144, -21, null]}, "seebeck_coefficient_by_axis_microvolt_per_K": {"a": {"300 K": [-242, -87, -24, null], "600 K": [-333, -154, -49, null], "900 K": [-390, -204, -74, null]}, "b": {"300 K": [-243, -88, -24, null], "600 K": [-334, -155, -48, null], "900 K": [-391, -204, -72, null]}, "c": {"300 K": [-243, -88, -23, null], "600 K": [-334, -154, -47, null], "900 K": [-390, -203, -70, null]}}, "conductivity_over_relaxation_time_1e18_per_ohm_m_s": {"300 K": [0.19, 1.8, 12, null], "600 K": [0.18, 1.7, 12, null], "900 K": [0.16, 1.5, 11, null]}, "conductivity_over_relaxation_time_by_axis_1e18_per_ohm_m_s": {"a": {"300 K": [0.22, 2.0, 14, null], "600 K": [0.2, 1.9, 14, null], "900 K": [0.18, 1.8, 13, null]}, "b": {"300 K": [0.18, 1.7, 12, null], "600 K": [0.17, 1.6, 12, null], "900 K": [0.16, 1.5, 11, null]}, "c": {"300 K": [0.17, 1.6, 11, null], "600 K": [0.16, 1.5, 11, null], "900 K": [0.14, 1.4, 10, null]}}, "undoped_seebeck_coefficient_microvolt_per_K": {"900 K": -452}, "undoped_seebeck_coefficient_with_scattering_by_density_of_states_microvolt_per_K": {"900 K": -720}, "undoped_seebeck_coefficient_by_axis_microvolt_per_K": {"a": {"900 K": -208}, "b": {"900 K": -759}, "c": {"900 K": -557}}, "undoped_conductivity_over_relaxation_time_1e18_per_ohm_m_s": {"900 K": 0.0017}, "undoped_conductivity_over_relaxation_time_by_axis_1e18_per_ohm_m_s": {"a": {"900 K": 0.0023}, "b": {"900 K": 0.0013}, "c": {"900 K": 0.0014}}, "undoped_carriers_of_each_sign_per_cm3": {"900 K": 8400000000000000.0}, "fermi_level_above_the_conduction_band_bottom_eV": {"300 K": [0.0, 0.11, 0.43, null], "600 K": [-0.07, 0.09, 0.42, null], "900 K": [-0.16, 0.05, 0.41, null]}, "conductivity_mass_in_electron_masses": {"300 K": [0.15, 0.16, 0.23, null], "600 K": [0.16, 0.17, 0.24, null], "900 K": [0.17, 0.18, 0.25, null]}, "seebeck_mass_in_electron_masses": {"300 K": [0.14, 0.14, 0.17, null], "600 K": [0.14, 0.15, 0.18, null], "900 K": [0.15, 0.15, 0.18, null]}, "highest_power_factor_over_relaxation_time_1e10_W_per_m_K2_s": {"300 K": 1.5, "600 K": 4.0, "900 K": 7.1}, "doping_at_that_power_factor_per_cm3": {"300 K": 4e+18, "600 K": 1e+19, "900 K": 3e+19}, "seebeck_coefficient_at_that_power_factor_microvolt_per_K": {"300 K": -138, "600 K": -135, "900 K": -138}, "gap_of_these_bands_eV": 1.31}, "ground_state": {"method": "r²SCAN+rVV10", "program": "dft", "energy_above_hull_meV_per_atom": 35, "magnetic_order": "none"}, "notes_on_the_results": {"notes": ["The bands are r²SCAN's, corrected by a fit to HSE06's own levels at 39 k-points. Near the edges the fit misses a point that is left out of it by about 4 meV, on average.", "The bands have a gap of 1.31 eV, against a gap of 0.88 eV in r²SCAN with spin–orbit coupling.", "Within 0.3 eV of their bottom, the conduction bands have minima at Γ (one valley).", "The sums count the calculated bands' states within 1.2 eV of the band edges, with BoltzTraP2's limit on the Fermi function's argument (fd._FD_XMAX) set to 60. For the second set, our script finds the mean squared velocity at each energy in bins of 0.005 meV, on up to eight randomly shifted k-meshes.", "BoltzTraP2 interpolated the bands from 442 k-points that symmetry leaves distinct, and misses further points near the edges by about 1 meV. The crystal's lattice planes lie up to 8.5 Å apart, so each k-point near a band edge was put on a line of 12 across the zone, at right angles to those planes. As a check, the sums were repeated with lines of half as many, and with a Fourier series that is smoother from one line to the next, each time with other random shifts. That changes the given tables of Seebeck coefficients and conductivities by 1% or less, with a coefficient's size taken as at least 86 μV/K and at most 500.", "The undoped values hang on the gap, and the coefficient above all on the assumption that electrons and holes have the same relaxation time. At 900 K they hold only for a perfect crystal, since a real one's defects can outnumber so few carriers. At 300 and 600 K so few carriers cross the gap that they aren't given.", "A null Seebeck coefficient at one doping is where the Fermi level would lie over 0.5 eV beyond the gap, which wasn't calculated."]}, "run_times": {"this_property": ["r²SCAN single point, 2 runs (8 atoms): 9 s (54 k-points) and 10 s (180 k-points) on 4 vCPUs.", "r²SCAN single point with band energies, 2 runs (8 atoms, 108 k-points): 26 s (bands at 130 k-points) and 27 s (bands at 15 k-points) on 4 vCPUs (Intel Xeon).", "r²SCAN+SOC single point with band energies, 8 runs (8 atoms, 90 k-points): from 12 s (bands at 10 k-points) to 62 s (bands at 86 k-points) on 16 vCPUs, summing to 4.2 min.", "Gaussian-process model of a hybrid's correction to the bands, 3 runs: 2 s each on 4 vCPUs (AMD EPYC), summing to 6 s.", "HSE06+SOC single point with band energies, 2 runs (8 atoms, 16 k-points, light settings): 1.7 min (bands at 12 k-points) and 4.2 min (bands at 18 k-points) on 16 vCPUs (AMD EPYC).", "BoltzTraP2, band interpolation and Boltzmann transport, 3 runs (8 atoms, 10 bands): from 24 s (442 irreducible k-points) to 31 s (361 irreducible k-points) on 4 vCPUs (AMD EPYC), summing to 86 s.", "BoltzTraP2, band interpolation and search for valleys (8 atoms, 10 bands, 277 irreducible k-points): 10 s on 4 vCPUs (AMD EPYC).", "Together these used 2.9 vCPU-hours."]}}